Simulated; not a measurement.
{"formula": "ScVSi", "space_group": "P4/nmm", "property": "plasma frequency and Fermi velocity", "method": {"name": "r²SCAN", "program": "The DFT code and BoltzTraP2 26.3.1", "known_error": "In our tests on 28 metals, its plasma frequencies missed the measured ones by 13% in the median and were mostly too high, most of all in the magnets Fe and FeSn, at 1.7 and 2.6 times the measured."}, "notes": ["BoltzTraP2 interpolated the bands from 1240 irreducible k-points. The sums over the Fermi surface are at 300 K, without spin–orbit coupling. The plasma frequency is Drude's, unscreened. All electrons are taken to have one mean free path λ, which isn't calculated. Correlations that make electrons heavier are left out.", "These are the figures of the magnetic order that is given, and can change much with that order."], "caution": "The crystal's structure or ground state is in some doubt; see the notes after the results.", "values": {"plasma_frequency_eV": 3.39, "rms_fermi_velocity_1e5_m_per_s": 3.85, "resistivity_times_mean_free_path_1e-16_ohm_m2": 17.3, "lowest_plasma_frequency_eV": 2.56, "highest_plasma_frequency_eV": 3.73, "resistivity_times_mean_free_path_along_best_axis_1e-16_ohm_m2": 14.6, "resistivity_times_mean_free_path_along_worst_axis_1e-16_ohm_m2": 27.5, "spin_polarisation_of_current_percent": 30}, "structure": {"origin_choice": 2, "cell": {"a": 3.722, "c": 7.175}, "sites": [["Sc", "2c", 0.25, 0.25, 0.3506], ["V", "2a", 0.75, 0.25, 0], ["Si", "2c", 0.25, 0.25, 0.7588]], "relaxed_in": "r²SCAN", "starting_structure": "a calculated one from the Alexandria database"}, "ground_state": {"method": "r²SCAN", "program": "dft", "energy_above_hull_meV_per_atom": 2, "magnetic_order": "ferromagnetic", "kind_of_order_is_decided_in_this_method": false}, "notes_on_the_results": {"notes": ["The plasma frequency is 3.73 eV in the ab plane and 2.56 along c, with a root mean square of 3.39.", "The resistivity times λ is 14.6 × 10⁻¹⁶ Ω m² in the ab plane and 27.5 along c, with a harmonic mean of 17.3.", "The mean plasma frequency is 2.73 eV for the majority spin and 2.01 eV for the minority spin, which add in squares. In these sums the two spins have 0.31 and 0.18 states per eV and atom, with root-mean-square velocities of 3.88 and 3.80 × 10⁵ m/s. With one relaxation time, the current's spin polarisation is 30%, in favour of the majority spin.", "The remaining notes are on the crystal's structure and ground state.", "The magnetic order is undecided, since the lowest states are too close to rank with confidence. DFT often gives a metal weak moments that the real one lacks, so this one's may not be real."]}, "run_times": {"this_property": ["r²SCAN single point with band energies, 7 runs (6 atoms, 968 k-points, spin-polarised): from 11 s (bands at 195 k-points) to 22 s (bands at 1,240 k-points) on 16 vCPUs (AMD EPYC), summing to 97 s.", "BoltzTraP2, band interpolation and Boltzmann transport, 4 runs (6 atoms): from 6 s (10 bands, 195 irreducible k-points) to 19 s (10 bands, 1,240 irreducible k-points) on 4 vCPUs (AMD EPYC), summing to 40 s.", "Together these used 29 vCPU-minutes."]}}